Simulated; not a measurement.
{"formula": "(CH6N3)(BF4)", "space_group": "R3m", "property": "effective masses", "method": {"name": "r²SCAN+rVV10 without spin–orbit coupling or phonons, as the bare bands' conductivity masses, averaged over each edge's carriers at 300 K", "program": "The DFT code and BoltzTraP2 26.3.1"}, "notes": ["A carrier's mass is the harmonic mean over directions.", "The distance to the next band is the least at one k-point, among the states within 0.1 eV of the edge.", "Coordinates of k are in the reciprocal axes of the conventional cell.", "The remaining notes are on the crystal's structure and ground state.", "In a crystal of molecules, the gap in r²SCAN+rVV10 was typically 35 to 45% narrower than by G₀W₀ in our tests."], "caution": "Some of these results are doubtful; see the notes after them.", "structure": {"cell": {"a": 7.356, "c": 8.255}, "sites": [["C", "3a", 0, 0, 0], ["H", "18c", 0.0275, 0.2903, 1.0033], ["B", "3a", 0, 0, 0.5863], ["N", "9b", 0.1044, 0.8956, 0.9992], ["F", "3a", 0, 0, 0.4185], ["F", "9b", 0.2297, 0.7703, 0.3123]], "relaxed_in": "r²SCAN+rVV10", "starting_structure": "a measured one from the Crystallography Open Database"}, "values": {"electron_mass_mₑ": 2.6, "electron_masses_by_direction_mₑ": {"in the ab plane": 1.9, "along c": 9.9}, "electron_density_of_states_mass_mₑ": 3.0, "effective_density_of_conduction_states_at_300_K_per_cm3": 1.3e+20, "conduction_bottom_at": "zone-boundary point k = (0, 1, 0.5)", "distance_to_the_next_conduction_band_eV": 2.12, "hole_mass_mₑ": 5.0, "hole_masses_by_direction_mₑ": {"in the ab plane": 5.1, "along c": 4.8}, "hole_density_of_states_mass_mₑ": 11, "effective_density_of_valence_states_at_300_K_per_cm3": 9.3e+20, "valence_top_at": "zone-boundary point k = (0.5, 0.5, 0)", "distance_to_the_next_valence_band_eV": 0.0}, "ground_state": {"method": "r²SCAN+rVV10", "program": "dft", "energy_above_hull_meV_per_atom": 8, "magnetic_order": "none"}, "notes_on_the_results": {"notes": ["The remaining notes are on the crystal's structure and ground state.", "Its volume ends 12% smaller and its cell's c ends 9% shorter than in the measured structure from which it began. The calculation leaves out thermal and zero-point expansion."], "on_the_method": {"known_error": "We have no test on crystals of molecules or on bands as narrow as its holes', whose masses depend strongly on the functional, and whose real carriers often hop as small polarons."}}, "run_times": {"this_property": ["r²SCAN+rVV10 single point with band energies, 2 runs (15 atoms, 108 k-points): 12 s (bands at 42 k-points) and 13 s (bands at 58 k-points) on 4 vCPUs (AMD EPYC).", "r²SCAN+rVV10 single point with band energies, 3 runs (15 atoms, 108 k-points): from 10 s (bands at 279 k-points) to 11 s (bands at 320 k-points) on 16 vCPUs (AMD EPYC), summing to 31 s.", "BoltzTraP2, band interpolation and Boltzmann transport (15 atoms, 3 bands, 343 irreducible k-points): 5 s on 4 vCPUs (AMD EPYC).", "Together these used 10 vCPU-minutes."]}}